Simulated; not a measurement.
{"formula": "RbNaZnTe2", "space_group": "C2/c", "property": "band gap", "method": {"name": "HSE06, without phonons or spin–orbit coupling, but for the values that name the coupling", "program": "dft", "known_error": "In our tests on 150 semiconductors to which it gave 1 to 4 eV, HSE06 missed the measured gap by 0.3 eV on average, and was up to about 1 eV too narrow in ionic ones."}, "notes": ["The change that spin–orbit coupling makes to the gap is from HSE06 made self-consistent with it.", "In our tests on 16 gaps under 4 eV, HSE06 with the coupling was 0.2 eV narrower than measured on average, and it can be 1 eV narrower in an ionic crystal."], "structure": {"cell": {"a": 9.36, "b": 12.425, "c": 7.304, "beta": 125.35}, "sites": [["Rb", "4e", 0, 0.126, 0.25], ["Na", "4e", 0, 0.7616, 0.25], ["Zn", "4e", 0, 0.4986, 0.25], ["Te", "8f", 0.1884, 0.3914, 0.1446]], "relaxed_in": "r²SCAN+rVV10", "starting_structure": "a calculated one, made by putting other elements into a structure from the Materials Project or the Crystallography Open Database and relaxing it with the learned potential PET-OMat"}, "values": {"band_gap_eV": 2.72, "gap_type": "direct", "valence_top_at": "Γ", "conduction_bottom_at": "Γ", "least_direct_gap_eV": 2.72, "band_gap_with_spin_orbit_eV": 2.49, "least_direct_gap_with_spin_orbit_eV": 2.49}, "ground_state": {"method": "r²SCAN+rVV10", "program": "dft", "energy_above_hull_meV_per_atom": 35, "band_gap_eV": 2.36, "band_gap_with_spin_orbit_eV": 2.16, "magnetic_order": "none"}, "run_times": {"this_property": ["HSE06 single point with band energies (10 atoms, 36 k-points, bands at 7 k-points): 29 s on 16 vCPUs (Intel Xeon).", "HSE06 single point (10 atoms, 16 k-points): 6 s on 16 vCPUs (AMD EPYC).", "HSE06+SOC single point (10 atoms, 16 k-points): 63 s on 16 vCPUs (Intel Xeon).", "Together these used 26 vCPU-minutes."]}}